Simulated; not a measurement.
{"formula": "Ba2OS", "space_group": "Pnma", "property": "orbital make-up of the electronic states", "method": {"name": "r²SCAN+rVV10, with Löwdin's projections of the states", "program": "our DFT code", "known_error": "In our tests on 61 crystals, our DFT code and VASP agreed within 0.05 eV on a centre and 1 point on a share nine times in ten, but another choice of orbitals often changes a share by 10 to 60% of itself, and typically moves a centre by 0.1 eV, or by 0.3 for an early metal's d and 0.7 for a metal's p."}, "notes": ["Our DFT code projects the states on free atoms' orbitals, made orthogonal by Löwdin's method, and our own script averages over energy, so counts and shares are approximate.", "A shell's centre is the mean energy of the middle 80% of its filled states, over all its element's atoms, and its marks are the means around their 10% and 90% points. Its count includes its share of the bonds, so a formally empty shell has one too.", "What a shell has below the lowest energy that is counted, as in the 2s bands of N, O and F, is left out, so its count can be short.", "Energies are from the valence-band top, and states are counted down to −12 eV, or −17 for Ba 5p. A shell may have gaps between its marks, so its centre is a mean and needn't be a level. Weight in a distant band can pull a mark far out, and the centre too.", "The shares of the highest filled and the lowest empty state are means over any states that are degenerate with them. Those within 0.3 eV can differ, since a flatter band nearby can outweigh that state.", "The empty d shell of Ba is projected on for the shares, and not for the counts.", "The d shell of Ba is wide enough to take in part of the neighbours' states, so its weight in the filled states can be too high.", "These states are calculated without spin–orbit coupling, which would split Ba 5p.", "The remaining notes are on the crystal's structure and ground state.", "The gap in r²SCAN+rVV10 is typically 20 to 30% too narrow, by our tests."], "caution": "Some of these results are doubtful; see the notes after them.", "values": {"filled_shells": {"Ba 5p": {"electrons_per_atom": 6.0, "centre_eV": -11.19, "lower_mark_eV": -12.0, "upper_mark_eV": -10.3}, "O 2p": {"electrons_per_atom": 5.4, "centre_eV": -0.85, "lower_mark_eV": -1.5, "upper_mark_eV": -0.3}, "S 3p": {"electrons_per_atom": 5.4, "centre_eV": -0.75, "lower_mark_eV": -1.4, "upper_mark_eV": -0.3}}, "shares_within_0.3_eV_of_the_valence_band_top_percent": {"S 3p": 45, "O 2p": 41, "Ba 5d": 7, "the rest": 7}, "shares_within_0.3_eV_of_the_conduction_band_bottom_percent": {"Ba 5d": 38, "S 3p": 10, "O 2p": 2, "the rest": 49}, "shares_of_the_highest_filled_state_percent": {"O 2p": 62, "S 3p": 26, "Ba 5d": 4, "the rest": 9}, "shares_of_the_lowest_empty_state_percent": {"Ba 5d": 22, "S 3p": 7, "the rest": 71}}, "structure": {"cell": {"a": 6.467, "b": 4.361, "c": 16.866}, "sites": [["Ba", "4c", 0.1815, 0.25, 0.1858], ["Ba", "4c", 0.2589, 0.25, 0.9213], ["O", "4c", 0.2971, 0.25, 0.329], ["S", "4c", 0.2478, 0.25, 0.565]], "relaxed_in": "r²SCAN+rVV10", "starting_structure": "a calculated one from the Open Quantum Materials Database"}, "ground_state": {"method": "r²SCAN+rVV10", "program": "our DFT code", "energy_above_hull_meV_per_atom": 129, "magnetic_order": "none"}, "notes_on_the_results": {"notes": ["The highest energy at which Ba 5p holds most of the states is −10.52 eV, and the next band begins 0.65 eV above that.", "The rest of the states lies in shells that aren't named, such as most elements' outer s, or in no orbital, as between the atoms. At the conduction-band bottom it is so large that the named shells are a poor description. Most metals' empty p shells aren't projected on, so their neighbours' counts and shares take in part of that weight.", "The remaining notes are on the crystal's structure and ground state.", "Another structure of this formula, one built by analogy with a form of Ba₂OTe, in space group P4/nmm, lies 32 meV per atom below the crystal."]}, "run_times": {"this_property": ["Our DFT code, r²SCAN+rVV10 single point with density of states, 2 runs (16 atoms, 72 k-points, 468-point k-mesh for the density of states): 62 to 84 s each on 16 vCPUs (Intel Xeon).", "Of these, the runs added for the analysis of the shells (methods run: r²SCAN+rVV10) used 17 vCPU-minutes.", "Of these, the runs added for the analysis of the band edges (methods run: r²SCAN+rVV10) used 22 vCPU-minutes.", "A calculation may also rest on runs that weren't added for it."]}}